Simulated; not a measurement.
{"property": "binding of a point defect to a dislocation", "host": "InP", "host_structure": "zinc-blende", "dislocation": "90° Shockley partial", "burgers_vector": "1/6⟨112⟩, 2.41 Å long", "line": "⟨110⟩", "glide_plane": "{111}", "core": "In core", "form": "glide set, with the double-period reconstruction", "defect": "interstitial F", "series": ["Interstitials at the 90° Shockley partial (In core; double period) in InP, by defect", "Interstitial F at the dislocations of InP, by dislocation"], "definition": "The defect's energy in the perfect crystal less that at its best place found at the core, each over the same cell without it, so that a positive value means attraction. The defect is defined by the atoms added and removed, and may take any shape. The main value has the Fermi level 64% of the way up each method's own gap, which is about as near to the middle as the clean cores stay neutral in HSE06, and on each side the charge that HSE06 makes stable there, among those found. The cores' own bands keep their filling.", "cell": "A periodic cell of 576 atoms, 16.7 Å long along the line, has two straight dislocations of opposite sign, joined by a ribbon of intrinsic stacking fault. Each lies 20 Å from the nearest other, and the cell was strained to cancel its mean stress, except along the line. The two cores are chemically unlike, and can carry opposite charges, which shifts each one's electrostatic potential. One dislocation takes the defect.", "method": "Plane-wave PAW DFT in our DFT code, at 0 K, with no vibrations or spin–orbit coupling. Every run has a cutoff of 330 eV (the middle of its fade, and below the program's default for many elements) and Gaussian smearing of 0.01 eV. r²SCAN relaxed the structures, at its own lattice. The values in HSE06 and a dielectric-dependent r²SCAN hybrid (10.3% exact exchange, which is 1/ε∞ in r²SCAN) are single points on those. Each supercell's energy follows our DFT code's search for lower electronic states, magnetic ones included. The reference is a perfect supercell of 576 atoms with the same length along the line. Forces are under 0.02 eV/Å, at the k-point (¼, ¼, ¼). Charged cells have Kumagai and Oba's correction, with r²SCAN's static permittivity (a mean of 12.7), and the two cells are aligned by the potential at the atoms farthest from the cores. A charge counts only where our own test finds its carriers bound to the defect, and not spread through the cell or along a core. A carrier that only a hybrid's own relaxation would trap is missed.", "search": "At the core the learned potential PET-MAD made 96 relaxations, from unlike hollows and other places and from random leaps. At each charge of the main search another learned potential relaxed 76 starts. DFT relaxed 30 structures: the lowest of those, and at other charges its own lowest and some with a bond opened, and some for their likeness to the crystal's best. The perfect crystal was searched likewise, with 6 in DFT.", "known_errors": "This kind of calculation missed its small check against measurements. In Si, r²SCAN binds neutral O 44% and neutral B 90% more strongly than measured, and neutral Au 53% more weakly, though measurements average over sites. A weaker check of sites, mostly against images of nitride alloys, passed with 9 of 10: in eight cases in GaN, AlN and diamond (four from one experiment) r²SCAN puts the solute on the observed side of the core, as its size alone would, and in GaN it picks the dislocation that gathers more Al, but not the one that gathers more Mg. Binding energies in other hosts, and the charge levels, are unchecked. In 15 repeats, a cell with 1.8 times the atoms changed r²SCAN's binding by 0.025 eV (3%) on average, and by up to 0.08 eV (20%) for a charged dopant in GaAs. In 5, a longer line changed it by 0.016 eV (1%) on average. In 29 random cases, two searches from different seeds, one twice as wide and neither with exchanges of atoms, gave main values within 0.05 eV in 25. For a vacancy and an interstitial in SiC they differed by 0.6 and 0.7 eV (19 and 66%). In 6 cases the energy at some charge differed by over 0.1 eV, so the other charges and the levels are less sure. On 67 bindings in 14 semiconductors, r²SCAN in VASP differed by 0.024 eV (2%) on average, and at most by 0.18 eV (43%), for Cu in InP. That leaves out five in which VASP ended in another spin state, and those in which it gave no value. In 58 tests of r²SCAN, PBEsol and RPBE on small cells, these settings gave forces within 0.5% of those at 600 eV with the default cores.", "doubts": ["A charged defect's binding here includes the electrostatic potential of a charged line, which depends on the distance to the other core, and in a real crystal on its screening."], "charge": {"at_the_core": 1, "in_the_perfect_crystal": -1}, "binding_energy_eV": {"r²SCAN": 1.25, "HSE06": 1.5, "dielectric-dependent r²SCAN hybrid": 1.25}, "agreement": "All find attraction. They span 0.25 eV, or 19% of their mean size.", "by_charge": {"+3": {"r²SCAN at the core": "2 In at 2.11–2.26 Å, 0.0 μB, but not stable while the clean core is neutral, so the core itself may hold these carriers", "r²SCAN in the perfect crystal": "not calculated"}, "+2": {"r²SCAN at the core": "2 In at 2.08–2.15 Å, 1.0 μB, but not stable while the clean core is neutral, so the core itself may hold these carriers", "r²SCAN in the perfect crystal": "not calculated"}, "+1": {"r²SCAN at the core": "2 In at 2.08–2.15 Å, 0.0 μB", "r²SCAN in the perfect crystal": "1 P at 1.68 Å, 0.0 μB", "binding_eV": {"r²SCAN": 2.58, "HSE06": 2.47}}, "0": {"r²SCAN at the core": "2 In at 2.25–2.40 Å, 1.0 μB, and metastable, as freeing carriers to a band gains 0.51 eV", "r²SCAN in the perfect crystal": "leaves holes in a band"}, "−1": {"r²SCAN at the core": "4 In + 1 P at 2.43–3.02 Å, 0.0 μB, and metastable, as freeing carriers to a band gains 0.41 eV", "r²SCAN in the perfect crystal": "4 In at 2.41 Å, 0.0 μB"}, "−3": {"r²SCAN at the core": "changes the other dislocation's bonds, probably by passing carriers to it", "r²SCAN in the perfect crystal": "not calculated"}}, "charge_levels": {"about": "Transitions between the charges that count, in eV above the perfect crystal's valence edge, so with no shallow, hydrogen-like ones. HSE06 has only the charges that r²SCAN makes stable in or near its gap, at the core or in the crystal. The core's are given only within the window in which the clean core stays neutral, as judged by the clean array's bands and by opening a bond to trap two carriers.", "r²SCAN": {"crystal's_gap": 1.03, "in_the_perfect_crystal": "none found", "window": [0.54, 1.03], "at_the_core": "none found", "binding_eV_with_the_Fermi_level_at_the_window's_ends": [1.49, 0.51]}, "HSE06": {"crystal's_gap": 1.36, "in_the_perfect_crystal": {"+1/−1": 0.38}, "window": [0.82, 1.35], "at_the_core": "none found", "binding_eV_with_the_Fermi_level_at_the_window's_ends": [1.6, 0.54]}}, "by_place": {"about": "r²SCAN's binding at each unlike place that it relaxed, with the charge −1 there and in the perfect crystal. It leaves out 4 where the defect didn't hold that charge or the other dislocation changed, which may be lower.", "columns": ["x from the core's middle (Å)", "y", "the clean site's volume (% over the crystal's)", "nearest atoms", "binding (eV)"], "rows": [[2.2, -1.5, 4.9, "4 In + 1 P at 2.43–3.02 Å", 0.1], [-4.0, -5.0, 2.6, "4 In at 2.37–2.51 Å", 0.09], [-2.7, 5.2, -2.9, "4 In at 2.34–2.48 Å", -0.34], [0.9, 5.2, -2.8, "4 In at 2.33–2.43 Å", -0.36]]}, "structures_in_r²SCAN": {"about": "Of the main states. Atoms are given in Å from the guest, with z along the line, and at the core y normal to {111}. The crystal's nearest neighbours are 2.56 Å apart. An interstitial's clean site is the six nearest atoms of the clean cell. A Löwdin charge depends on its basis, and suits only a comparison of the two places.", "clean_core": {"period_ang": 8.35, "in_8.35_ang_of_line": {"rings_of_3_4_5_or_7_atoms": {"5": 4, "7": 8}, "atoms_without_their_four_usual_neighbours": {"In bonded to 1 In and 3 P": 4}}, "shortest_and_longest_bonds_ang": {"In–P": [2.5, 2.69], "In–In": [2.79, 2.79]}, "least_and_greatest_bond_angle_deg": [94, 139]}, "at_the_core": {"ang_from_the_core's_middle": 1.6, "side": "level with its middle", "clean_site's_Voronoi_volume_percent_over_the_crystal's": 2.4, "electron's_potential_energy_at_the_clean_site_over_the_far_atoms'_eV": 0.46, "nearest_atoms": "2 In at 2.08–2.15 Å", "host_atoms_that_moved_over_0.3_bonds": 0, "Lowdin_charge_e": -0.52, "moment_added_to_the_cell_muB": 0.0, "charge_correction_eV": 0.05, "atoms": ["F 0.00 0.00 0.00", "In 1.93 0.62 -0.48", "In -1.70 0.54 1.21", "P -2.78 -0.47 -0.83", "P 2.71 -0.50 1.62", "P -0.94 -0.49 3.40", "In -1.99 -2.92 -0.62", "P 1.72 3.11 -0.58", "P 2.57 -0.48 -2.63", "P -1.86 3.05 1.48", "In 2.00 -2.98 1.50", "In 1.46 0.40 3.64", "P -0.52 -3.75 1.39", "In -2.43 0.57 -3.22", "In 0.53 3.88 1.54", "In 2.00 -3.00 -2.61", "P -1.84 3.02 -2.72", "P -0.52 -3.73 -2.62"]}, "in_the_perfect_crystal": {"nearest_atoms": "4 In at 2.41 Å", "host_atoms_that_moved_over_0.3_bonds": 0, "Lowdin_charge_e": -0.54, "moment_added_to_the_cell_muB": 0.0, "charge_correction_eV": 0.06, "atoms": ["F 0.00 0.00 0.00", "In 0.00 2.41 0.00", "In -2.27 -0.80 0.00", "In 1.14 -0.80 -1.97", "In 1.14 -0.81 1.97", "P 1.24 1.75 2.15", "P -1.24 -1.75 -2.15", "P 1.24 1.75 -2.15", "P -1.24 -1.75 2.15", "P 2.48 -1.75 0.00", "P -2.48 1.75 0.00"]}}, "run_times": ["r²SCAN relaxation of the host alone in the dipole's cell, with a search for lower electronic states, in our DFT code (576 atoms): 53 s on one H100.", "a search of a defect's sites and shapes, with the learned potential PET-MAD, 2 runs (576 atoms): 221 to 389 s each on 16 vCPUs (Intel Xeon).", "r²SCAN relaxation of the defect in the dipole's cell, with a search for lower electronic states, in our DFT code, 30 runs (577 atoms): 53 to 229 s each on one H100.", "relaxations with a learned potential, and not DFT, 11 runs (577 atoms): 7 to 21 s each on one shared H100.", "r²SCAN relaxation of the host after the guest has left, in the dipole's cell, with a search for lower electronic states, in our DFT code (576 atoms): 81 s on one H100.", "HSE06 single point of the defect in the dipole's cell, with a search for lower electronic states, in our DFT code, 4 runs (577 atoms): 129 to 137 s each on one H100.", "HSE06 single point of the host alone in the dipole's cell, with a search for lower electronic states, in our DFT code (576 atoms): 114 s on one H100.", "r²SCAN relaxation of carriers that the clean core traps, in the dipole's cell, with a search for lower electronic states, in our DFT code (576 atoms): 54 s on one H100.", "HSE06 single point of carriers that the clean core traps, in the dipole's cell, with a search for lower electronic states, in our DFT code (576 atoms): 113 s on one H200.", "r²SCAN relaxation of carriers that the clean core traps, in the dipole's cell, with a search for lower electronic states, in our DFT code (576 atoms): 85 s on one H200.", "dielectric-dependent r²SCAN hybrid single point of the defect in the dipole's cell, with a search for lower electronic states, in our DFT code (577 atoms): 166 s on one H100.", "dielectric-dependent r²SCAN hybrid single point of the host alone in the dipole's cell, with a search for lower electronic states, in our DFT code (576 atoms): 139 s on one H200.", "r²SCAN relaxation of the host alone in the perfect supercell, with a search for lower electronic states, in our DFT code (576 atoms): 46 s on one H100.", "r²SCAN relaxation of the defect in the perfect supercell, with a search for lower electronic states, in our DFT code, 6 runs (577 atoms): 50 to 100 s each on one H100.", "HSE06 single point of the defect in the perfect supercell, with a search for lower electronic states, in our DFT code, 2 runs (577 atoms): 124 to 135 s each on one H100.", "HSE06 single point of the host alone in the perfect supercell, with a search for lower electronic states, in our DFT code (576 atoms): 111 s on one H200.", "dielectric-dependent r²SCAN hybrid single point of the defect in the perfect supercell, with a search for lower electronic states, in our DFT code (577 atoms): 168 s on one H100.", "dielectric-dependent r²SCAN hybrid single point of the host alone in the perfect supercell, with a search for lower electronic states, in our DFT code (576 atoms): 148 s on one H200."]}